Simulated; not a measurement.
{"formula": "Ru2ZrGa", "space_group": "P4/mmm", "property": "Mössbauer parameters", "of": {"nucleus": "99Ru"}, "method": {"name": "r²SCAN", "program": "dft", "known_error": "In our tests its isomer shifts missed 11 measured ones by 0.06 mm/s on average, of a range of 1.9."}, "notes": ["The parameters are for atoms at rest. Velocities are for the γ ray of 89.4 keV. The coupling is eQVzz, for the excited level's tabulated quadrupole moment Q of +231 mb (Stone, IAEA, INDC(NDS)-0833, 2021).", "The isomer shift is against Ru metal, from the density at the nucleus by a straight line that is fitted to the measured shifts of 11 sites. Four of those are complex ions, which we calculated in salts of our own choice. We haven't compared this nucleus's calculated couplings with measured ones."], "structure": {"cell": {"a": 4.347, "c": 3.231}, "sites": [["Ru", "2e", 0, 0.5, 0.5], ["Zr", "1a", 0, 0, 0], ["Ga", "1c", 0.5, 0.5, 0]], "relaxed_in": "r²SCAN", "starting_structure": "a calculated one from the Open Quantum Materials Database"}, "values": {"sites": {"Ru": {"isomer_shift_mm_per_s": -0.39, "quadrupole_coupling_mm_per_s": -0.53, "Vzz_1e21_V_per_m2": -6.83, "asymmetry": 0.29, "Vzz_axis": "at right angles to c"}}}, "ground_state": {"method": "r²SCAN", "program": "dft", "energy_above_hull_meV_per_atom": 2, "magnetic_order": "none"}, "notes_on_the_results": {"notes": ["By Löwdin's projections, Ru's d orbitals hold 7.49 electrons, and dxy + dx²−y² − (dxz + dyz)/2 − dz² is −0.04, with z along the axis of Vzz. These counts move charge from anions to cations, so they compare only between sites with like neighbours, and to about 0.03 electron. A positive imbalance makes Vzz more positive, but uneven p orbitals, which aren't counted, often outweigh it."]}, "run_times": {"this_property": ["r²SCAN single point with electric field gradients (4 atoms, 15,552 k-points): 17 s on 16 vCPUs (AMD EPYC).", "r²SCAN single point with electric field gradients (4 atoms, 6,400 k-points): 24 s on 4 vCPUs (AMD EPYC).", "r²SCAN single point (4 atoms, 3,388 k-points): 21 s on 4 vCPUs (AMD EPYC).", "Together these used 7.5 vCPU-minutes."]}}